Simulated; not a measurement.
{"formula": "MgCrSF5", "space_group": "P1", "property": "effective masses", "method": {"name": "r²SCAN+U without spin–orbit coupling or phonons, as the bare bands' conductivity masses, averaged over each edge's carriers at 300 K", "program": "The DFT code and BoltzTraP2 26.3.1"}, "notes": ["A carrier's mass is the harmonic mean over directions.", "The distance to the next band is the least at one k-point, among the states within 0.1 eV of the edge.", "The moments are held in their order, which a real crystal may have lost at 300 K. Another order, even of nearly the same energy, can halve or double a heavy mass.", "Values are capped at 50 mₑ. A heavier mass is only rough, and the interpolation's noise can make it far too light.", "These masses can depend strongly on the U, and with the same U two codes differed by a quarter in one of our tests. Real carriers in such a crystal may hop as small polarons, which are left out.", "The remaining notes are on the crystal's structure and ground state.", "In our tests on five chlorides and bromides, the gap in r²SCAN with a U was up to 1.5 eV too narrow. We have tested no fluoride, whose gap may be several eV too narrow.", "r²SCAN+U can choose the wrong magnetic order, or give one to a crystal that really has none."], "caution": "Some of these results are doubtful; see the notes after them.", "structure": {"cell": {"a": 5.731, "b": 8.431, "c": 7.938, "alpha": 110.9, "beta": 117.17, "gamma": 100.65}, "sites": [["Mg", "1a", 0, 0, 0], ["Mg", "1a", 0.1414, 0.6561, 1.0494], ["Cr", "1a", 0.8822, 0.9152, 0.2912], ["Cr", "1a", 1.053, 0.1669, 0.7433], ["S", "1a", 0.1394, 0.569, 0.5448], ["S", "1a", 0.2969, 0.4726, 0.3885], ["F", "1a", 0.2048, 0.045, 0.3039], ["F", "1a", 0.0317, 0.7738, 0.8862], ["F", "1a", 0.5423, 0.7764, 0.2521], ["F", "1a", 0.7645, 1.0285, 0.7418], ["F", "1a", 0.8732, 0.1465, 0.4618], ["F", "1a", 0.6818, 0.9138, 1.0248], ["F", "1a", 1.0523, 0.4026, 0.8754], ["F", "1a", 1.1125, 0.9633, 0.5928], ["F", "1a", 0.914, 0.6893, 0.1613], ["F", "1a", 1.2883, 0.1834, 1.0135]], "relaxed_in": "r²SCAN+U (U = 1 eV on Cr)", "starting_structure": "a calculated one from the Alexandria database"}, "values": {"electron_mass_mₑ": "over 50", "electron_masses_by_direction_mₑ": {"at 19° from [101]": "over 50", "at 28° from the normal to the bc plane": "over 50", "at 3° from [1−1−1]": "over 50"}, "electron_density_of_states_mass_mₑ": 25, "effective_density_of_conduction_states_at_300_K_per_cm3": 3.1e+21, "distance_to_the_next_conduction_band_of_its_spin_eV": 0.28, "hole_mass_mₑ": "over 50", "hole_masses_by_direction_mₑ": {"at 16° from [1−1−1]": "over 50", "at 23° from the normal to the ab plane": "over 50", "at 19° from b": "over 50"}, "hole_density_of_states_mass_mₑ": 25, "effective_density_of_valence_states_at_300_K_per_cm3": 3.1e+21, "distance_to_the_next_valence_band_of_its_spin_eV": 0.08}, "ground_state": {"method": "r²SCAN+U", "program": "dft", "energy_above_hull_meV_per_atom": 250, "magnetic_order": "antiferromagnetic"}, "notes_on_the_results": {"notes": ["Electrons: 4600 mₑ at 19° from [101], 9900 at 28° from the normal to the bc plane and 38000 at 3° from [1−1−1], with a harmonic mean of 8800. Their density-of-states mass, with all bands and valleys, is 25.0 mₑ. At the edge's own wavevector, the next band of its spin lies 0.33 eV higher. Among the states within 0.1 eV of the edge, that vertical distance falls to about 0.28 eV.", "Holes: 920 mₑ at 16° from [1−1−1], 2200 at 23° from the normal to the ab plane and 3900 at 19° from b, with a harmonic mean of 1700. Their density-of-states mass, with all bands and valleys, is 24.6 mₑ. At the edge's own wavevector, the next band of its spin lies 0.10 eV lower. Among the states within 0.1 eV of the edge, that vertical distance falls to about 0.08 eV.", "The gap of these bands, 1.38 eV, is well under HSE06's, 2.40, but HSE06 can overstate the gaps of such compounds, so either may be the nearer.", "The magnetic cell is twice as large as the crystal's primitive cell. That folds the bands, so the next band can be the same one, brought from another wavevector.", "The remaining notes are on the crystal's structure and ground state.", "The crystal's relaxation moved far from the starting structure.", "Another structure of this formula, one from Alexandria in space group P-1, lies 65 meV per atom below the crystal."], "on_the_method": {"known_error": "We have no test on magnets or on bands as narrow as its electrons' and holes', whose masses depend strongly on the functional and the U, and whose real carriers often hop as small polarons."}}, "run_times": {"this_property": ["r²SCAN+U single point with band energies, 4 runs (32 atoms, 75 k-points, spin-polarised): from 78 s (bands at 50 k-points) to 6.6 min (bands at 320 k-points) on 16 vCPUs (AMD EPYC), summing to 16 min.", "BoltzTraP2, band interpolation and Boltzmann transport (32 atoms, 10 bands, 50 irreducible k-points): 4 s on 4 vCPUs (Intel Xeon).", "Together these used 4.2 vCPU-hours."]}}